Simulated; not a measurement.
{"formula": "ScPdGe", "space_group": "P-62m", "property": "surface energy and work function", "of": {"face": "(1 0 -1 0)", "terminations": ["Pd, with Ge at 0.49 Å beneath it as cut", "ScPdGe, with Pd at 1.44 Å beneath it as cut"]}, "method": {"name": "r²SCAN on a slab", "program": "dft", "known_error": "In our r²SCAN tests, work functions were 0.2 eV too low on average and up to 0.7 (37 faces of 16 crystals), and five elements' mean surface energies within 21% of measurement; compounds' are untested."}, "notes": ["The surface stress is rough: in our test on one face of a metal, it went from 0.8 to 1.9 N/m with the mesh and the thickness.", "The cut breaks 15.1 Sc–Pd (3.16 Å), 11.3 Pd–Ge (2.57 to 2.58 Å), 11.3 Sc–Ge (2.81 to 2.84 Å), 7.6 Pd–Pd (2.89 Å) and 7.6 Sc–Sc (3.47 Å) bonds per nm², for the two new faces together.", "The slab's two sides differ, so its energy and stress are their means, and any pair of numbers is in the order of the terminations.", "The slab is bare and stoichiometric. A learned potential (PET-OMat) chose its cut and starting positions, from which r²SCAN relaxed it, with its middle held. A reconstruction may have been missed, and no other thickness was tried."], "caution": "The crystal's structure or ground state is in some doubt; see the notes after the results.", "structure": {"cell": {"a": 6.71, "c": 3.945}, "sites": [["Sc", "3f", 0.4231, 0, 0], ["Pd", "3g", 0.7515, 0, 0.5], ["Ge", "1a", 0, 0, 0], ["Ge", "2d", "1/3", "2/3", 0.5]], "relaxed_in": "r²SCAN", "starting_structure": "a calculated one from the Materials Project", "slab": {"atoms": 27, "thickness_A": 17.4, "surface_cell": {"a": 3.94, "b": 6.71, "gamma": 90.0}}}, "values": {"mean_surface_energy_J_per_m2": 1.64, "work_function_eV": [4.28, 4.08], "mean_tensile_surface_stress_averaged_over_directions_N_per_m": 1.5, "outer_atoms_move_out_from_slab_middle_A": [{"Pd": -0.21}, {"Sc": -0.12, "Pd": -0.23, "Ge": 0.13}]}, "ground_state": {"method": "r²SCAN", "program": "dft", "energy_above_hull_meV_per_atom": 0, "magnetic_order": "none"}, "notes_on_the_results": {"notes": ["Another cut of this face gives 1.64 J/m², as the mean of its two sides.", "The remaining notes are on the crystal's structure and ground state.", "Learned potentials relaxed some other structures of this formula and put them higher, and DFT didn't calculate them, so one may still be lower."]}, "run_times": {"this_property": ["The learned potential PET-OMat, first guess at the structure, which DFT may not use (9 atoms): 8 s on 4 vCPUs (Intel Xeon).", "The learned potential PET-OMat, screening and relaxations of candidate slabs, 3 runs (at most 112 atoms): from 27 s (1 face) to 3.6 min (11 faces) on 16 vCPUs, summing to 5.1 min.", "r²SCAN relaxation in a fixed cell, 4 runs (cell with vacuum): from 32 s (27 atoms, 60 k-points, 4 steps) to 3.3 min (54 atoms, 30 k-points, 5 steps) on 16 vCPUs, summing to 5.5 min.", "r²SCAN single point, 5 runs: from 49 s (18 atoms, 756 k-points) to 2.2 min (45 atoms, 49 k-points, cell with vacuum) on 16 vCPUs, summing to 7.0 min.", "r²SCAN single point, 3 runs (9 atoms): from 46 s (1,377 k-points) to 3.0 min (1,512 k-points) on 4 vCPUs (Intel Xeon), summing to 5.7 min.", "Together these used 5.1 vCPU-hours.", "These runs were for 4 cuts of its faces together."]}}